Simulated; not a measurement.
{"step": "Si–H → bare Si + H in a nearby bond", "site": "a dangling bond on Si, backed by three Si", "place": "0.5 Å into the Si from interface 2, the lower (001) face of Si under Al₂O₃", "stack": "Al₂O₃ on Si(001)", "series": ["H that leaves one passivated site, to end in a nearby bond (at H126, a dangling bond on Si, backed by three Si) in a stack of Al₂O₃ on Si(001), by the charge", "the step X–H → bare X + H in a nearby bond (X is the site's own atom), at the dangling bonds in a stack of Al₂O₃ on Si(001)"], "model": "The clean cell has 255 atoms and is 10.9 × 10.9 Å in the plane. It repeats 17 Å of Si and 15 Å of amorphous Al₂O₃, with no vacuum. The cell is a periodic stack of 17 Å of Si(001), at its own r²SCAN lattice in the plane, and 15 Å of amorphous Al₂O₃, of about 3.2 g/cm³. The channel's two faces have 24 Si–O and 4 Si–H bonds, and 2 Si–Si between their own atoms. The film has just enough oxygen to close every shell. The learned potentials NEP89 and PET-MAD melted the film and cooled it over about 110 ps, with restraints that kept the faces' chosen bonds, the layers and a small dipole, and kept it from crystallising. It was chosen from several such quenches for a clean gap and a weak field in the channel, in r²SCAN. r²SCAN made and undid 12 defects in it, to let it settle, and relaxed its atoms and its period. A real interface has many local structures, and this is only one model. The disorder of so small a cell leaves a built-in field of about 0.7 V/nm in the film, in HSE06, which shifts its levels with depth.", "method": "Plane-wave PAW DFT in our DFT code, with waves that fade out about a cutoff of 510 eV and end at 561, the one k-point (¼, ¼, ¼) and 0.01 eV of Gaussian smearing. A model of springs sketched routes for this step, with its possible partners and the sides from which they meet. A learned potential followed those, and proposed 2 routes. The meta-GGA r²SCAN took a single point at each one's top, and relaxed the ends of each, with all atoms free in a fixed lattice. It ran a climbing-image nudged elastic band of five inner images on 1 of them. The screened hybrid HSE06 then relaxed that route's ends and band again. The values in the double range-separated hybrid HISS are single points on HSE06's structures. The values in the GGA RPBE are single points on r²SCAN's structures. The periodic images of each stage's fitted dipole are removed by this study's own model of layered dielectrics. Every functional's start, top and end were solved with a search for lower electronic states. This is one step at one site of one model, and another mechanism can be lower. The energies have no vibrations, tunnelling or temperature.", "known_errors": "Against 10 measured activation energies of H₂'s reaction with dangling bonds and of the H's loss, with zero-point terms, HSE06 was 0.35 eV off on average (16% of their size). That missed our marks, but beat predicting no change between like cases. The others' mean misses were: HISS 0.36 eV (17%), r²SCAN 0.39 eV (18%). At the Si and Ge of a channel, its barriers counted from H₂ in the gas were on average 0.33 eV too low (21%), and its energies to free an H atom 0.48 eV too high (18%). Some of the measured barriers count from H₂ dissolved in the oxide, which could move that first error by 0.1 eV (6%) either way. Those are all in Si, SiGe, SiC or SiO₂, and no other material's, passivant's or step's energy was checked. In 162 cases drawn at random, a wider search from another seed found a top over 0.1 eV lower in r²SCAN for 11, by up to 1.05 eV (65% of its barrier). In 124 cases, VASP's r²SCAN barrier on the same structures differed by 0.01 eV on average (0.9%).", "conventions": "The reaction energy is the end's less the start's. Each is this route's own local minimum, with the reactants or the products side by side, and their lowest form can lie well under it. Atoms keep their numbers in the clean stack, but for added ones and the site's own H, which follow those, and z runs across the layers. Each near atom is given in one periodic image, so a bond may cross the cell's edge. An IAO charge is an atom's charge in our DFT code's intrinsic atomic orbitals.", "bonds_in_HSE06": {"broken": ["Si7–Si15", "Si8–H256"], "formed": ["Si7–H256", "Si15–H256"]}, "barrier_eV": {"HSE06": 2.44, "HISS": 2.7, "r²SCAN": 2.33, "RPBE": 2.21}, "reverse_barrier_eV": {"HSE06": 0.74, "HISS": 0.86, "r²SCAN": 0.69, "RPBE": 0.58}, "reaction_energy_eV": {"HSE06": 1.7, "HISS": 1.84, "r²SCAN": 1.64, "RPBE": 1.64}, "agreement_of_the_functionals": {"spread_of_the_barrier": "0.49 eV, or 20% of HSE06's barrier", "all_give_the_reaction_energy_one_sign": true}, "paths": {"HSE06": {"distance_along_it_angstrom": [0.0, 0.68, 1.31, 1.92, 2.55, 3.23, 3.92], "uncorrected_energy_eV": [0.0, 0.18, 0.85, 1.85, 2.44, 1.91, 1.7], "lengths_angstrom": {"Si7–Si15": [2.39, 2.39, 2.41, 2.43, 2.63, 2.95, 3.13], "Si7–H256": [4.12, 3.56, 2.98, 2.58, 2.03, 1.62, 1.6], "Si8–H256": [1.49, 1.49, 1.5, 1.56, 2.01, 2.63, 3.06], "Si15–H256": [3.23, 2.92, 2.39, 1.86, 1.59, 1.62, 1.65]}}, "r²SCAN": {"distance_along_it_angstrom": [0.0, 0.57, 1.28, 1.96, 2.58, 3.23, 3.94], "uncorrected_energy_eV": [0.0, 0.12, 0.78, 1.8, 2.33, 1.85, 1.64], "lengths_angstrom": {"Si7–Si15": [2.39, 2.39, 2.41, 2.44, 2.63, 2.95, 3.13], "Si7–H256": [4.12, 3.68, 3.02, 2.55, 2.01, 1.63, 1.6], "Si8–H256": [1.5, 1.49, 1.5, 1.58, 2.04, 2.64, 3.08], "Si15–H256": [3.24, 3.0, 2.44, 1.83, 1.58, 1.62, 1.65]}}}, "hydrogen's_vibrations_in_r²SCAN": {"moving_atoms_with_all_others_held": ["H256"], "harmonic_modes_per_cm": {"start": [587, 609, 2102], "top": ["790i", 665, 1676], "end": [629, 853, 1862]}, "zero_point_energy_to_add_eV": {"barrier": {"H": -0.059, "D": -0.042}, "reverse_barrier": {"H": -0.062, "D": -0.044}, "reaction_energy": {"H": 0.003, "D": 0.002}}}, "rates": {"about": "Estimates as (kT/h) exp(−barrier/kT), with any zero-point term above, and with no entropy or tunnelling. They are for atoms that already lie as at that end, so the supply of a reactant isn't in them. A barrier under 0.15 eV has none, nor has a path with no top between its ends, or an end that is held or that lies over a dip. The isotope ratio is from the harmonic partition functions of the modes above. An error of 0.1 eV is a factor of 18 at 125 °C, and of 6 at 400 °C.", "forward at 125 °C": {"log10_per_second": {"HSE06": -17.2, "HISS": -20.5, "r²SCAN": -15.8, "RPBE": -14.3}, "spread_in_decades": 6.2, "rate_over_that_with_D_for_every_moving_H": 1.9}, "forward at 400 °C": {"log10_per_second": {"HSE06": -4.7, "HISS": -6.6, "r²SCAN": -3.9, "RPBE": -3.0}, "spread_in_decades": 3.6, "rate_over_that_with_D_for_every_moving_H": 1.6}, "reverse at 125 °C": {"log10_per_second": {"HSE06": 4.3, "HISS": 2.8, "r²SCAN": 5.0, "RPBE": 6.4}, "spread_in_decades": 3.6, "rate_over_that_with_D_for_every_moving_H": 1.8}, "reverse at 400 °C": {"log10_per_second": {"HSE06": 8.1, "HISS": 7.2, "r²SCAN": 8.4, "RPBE": 9.3}, "spread_in_decades": 2.1, "rate_over_that_with_D_for_every_moving_H": 1.6}}, "electrons_in_HSE06": {"gap of Si, eV": 1.13, "start": {"iao_charges": {"H256": -0.08, "Si8": 0.07, "Si7": 1.1, "Si15": -0.1}}, "top": {"iao_charges": {"H256": 0.04, "Si8": -0.26, "Si7": 1.13, "Si15": 0.05}, "localised orbitals over the valence edge of Si": [{"eV": -0.27, "spin": "both", "filling": 1.0, "largest_shares": {"Si8": 0.21, "Si5": 0.03}}, {"eV": 2.15, "spin": "both", "filling": 0.0, "largest_shares": {"H256": 0.07, "Si15": 0.06, "Si7": 0.04, "Si8": 0.04}}]}, "end": {"iao_charges": {"H256": -0.17, "Si8": -0.28, "Si7": 1.29, "Si15": 0.2}, "localised orbitals over the valence edge of Si": [{"eV": -0.29, "spin": "both", "filling": 1.0, "largest_shares": {"Si8": 0.29, "Si5": 0.05}}]}}, "ends_in_HSE06": {"start": [{"atom": "H256", "bonds_angstrom": {"Si8": 1.493}}, {"atom": "Si8", "bonds_angstrom": {"H256": 1.493, "Si16": 2.344, "Si15": 2.344, "Si5": 2.402}, "bond_angles_degrees": [105.8, 107.4, 108.5, 110.1, 111.9, 112.8]}, {"atom": "Si7", "bonds_angstrom": {"O125": 1.607, "O118": 1.64, "Si10": 2.368, "Si15": 2.391}, "bond_angles_degrees": [103.2, 104.7, 106.8, 110.7, 111.2, 120.2]}, {"atom": "Si15", "bonds_angstrom": {"Si8": 2.344, "Si23": 2.366, "Si24": 2.37, "Si7": 2.391}, "bond_angles_degrees": [97.0, 102.8, 105.9, 109.9, 118.0, 119.3]}], "end": [{"atom": "H256", "bonds_angstrom": {"Si7": 1.602, "Si15": 1.649}, "bond_angles_degrees": [148.6]}, {"atom": "Si8", "bonds_angstrom": {"Si15": 2.329, "Si16": 2.375, "Si5": 2.434}, "bond_angles_degrees": [89.9, 96.9, 99.7]}, {"atom": "Si7", "bonds_angstrom": {"O125": 1.58, "H256": 1.602, "O118": 1.605, "Si10": 2.323}, "bond_angles_degrees": [102.7, 103.0, 106.1, 108.1, 116.7, 118.3]}, {"atom": "Si15", "bonds_angstrom": {"H256": 1.649, "Si8": 2.329, "Si23": 2.341, "Si24": 2.368}, "bond_angles_degrees": [94.1, 99.1, 105.6, 109.6, 113.4, 129.2]}]}, "near_atoms_in_HSE06_angstrom": {"start": {"H256": [1.39, 1.35, -1.14], "Si15": [0.03, -0.06, 1.43], "Si8": [0.97, 1.73, 0.24], "Si7": [-1.66, -1.11, 0.11], "O125": [-1.29, -1.77, -1.3], "O118": [-2.74, 0.06, -0.3], "Si5": [-0.76, 3.39, 0.08], "Si24": [1.43, -1.44, 2.75], "Si23": [-1.23, 1.24, 2.96], "O121": [3.49, -1.34, -1.16], "Si4": [-3.73, 1.22, 0.31], "Al229": [-1.79, -1.95, -2.92], "Si12": [-2.46, 2.65, 1.58], "Si16": [2.73, 2.68, 1.47], "O123": [-1.1, 3.56, -1.49], "Si10": [-2.66, -2.69, 1.56], "Al136": [0.82, -0.76, -4.18], "O184": [2.64, -0.45, -3.81], "O246": [0.45, 0.94, -4.68], "Si32": [2.79, -0.07, 4.14], "Si31": [0.12, 2.62, 4.29], "Si22": [1.44, 4.0, 2.93], "Si20": [-4.06, -1.37, 2.9], "O203": [4.64, 1.27, -2.47], "Al150": [3.84, 0.79, -3.87], "H120": [-3.43, -4.49, -0.79], "Si2": [-4.22, -3.85, 0.3], "Si1": [3.93, 4.32, 0.26], "O116": [-5.34, -2.8, -0.34]}, "top, those over 0.1 Å from the start": {"H256": [0.0, 0.0, 0.0], "Si15": [0.13, 0.11, 1.58], "Si8": [1.08, 1.69, -0.07]}, "end, those over 0.1 Å from the start": {"H256": [-0.49, -0.79, 0.67], "Si15": [0.35, 0.28, 1.6], "Si8": [1.12, 1.69, -0.09], "Si7": [-1.89, -1.26, 0.04], "O125": [-1.46, -1.89, -1.34], "Si5": [-0.67, 3.33, 0.06], "Si10": [-2.71, -2.73, 1.64]}}, "run_times": ["r²SCAN relaxation in our DFT code (255 atoms): 63 s on 16 vCPUs (AMD EPYC).", "r²SCAN single point with a search for lower states in our DFT code, 4 runs (255 atoms): 112 to 211 s each on 16 vCPUs (AMD EPYC, Intel Xeon).", "sketches of the reaction's routes from a model of springs: 3 s on 2 vCPUs (Intel Xeon).", "searches for saddles and their ends with a learned potential, and not DFT (255 atoms): 10 s on one shared H100.", "r²SCAN single point in our DFT code, 2 runs (255 atoms): 30 to 47 s each on 16 vCPUs (AMD EPYC).", "r²SCAN relaxation of a reaction's end in our DFT code, 4 runs (255 atoms): 55 to 139 s each on 16 vCPUs (AMD EPYC, Intel Xeon).", "r²SCAN elastic band in our DFT code (255 atoms): 505 s on 16 vCPUs (AMD EPYC).", "HSE06 relaxation in our DFT code (255 atoms): 289 s on 16 vCPUs (AMD EPYC).", "HSE06 single point with a search for lower states in our DFT code, 4 runs (255 atoms): 433 to 1,904 s each on 32 vCPUs (AMD EPYC, Intel Xeon).", "HSE06 relaxation of a reaction's end in our DFT code, 2 runs (255 atoms): 397 to 454 s each on 16 vCPUs (AMD EPYC 9755, Intel Xeon 6975P-C).", "HSE06 elastic band in our DFT code (255 atoms): 3,306 s on 32 vCPUs (AMD EPYC 9755).", "HISS single point with a search for lower states in our DFT code, 4 runs (255 atoms): 512 to 1,009 s each on 32 vCPUs (AMD EPYC, AMD EPYC 9755, Intel Xeon).", "RPBE single point with a search for lower states in our DFT code, 4 runs (255 atoms): 84 to 855 s each on 16 vCPUs (AMD EPYC, Intel Xeon).", "r²SCAN displacements of hydrogen in our DFT code, 3 runs (255 atoms): 119 to 374 s each on 16 vCPUs (AMD EPYC, Intel Xeon)."]}